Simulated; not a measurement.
{"formula": "Au3TaTe4", "space_group": "P-43m", "property": "band gap under pressure", "method": {"name": "r²SCAN+rVV10, from cells of slightly less and more volume with the shape and atoms relaxed, at 0 K", "program": "dft", "known_error": "In our tests of r²SCAN on nine mostly stiff crystals without moments, the gap's dE/d ln V was on average 1.0 eV from the measured one and its dE/dP 7 meV per GPa, though a soft crystal's error per GPa can be many times that."}, "notes": ["The slopes leave out spin–orbit coupling, which can change them.", "The remaining notes are on the crystal's structure and ground state.", "The gap in r²SCAN+rVV10 is typically 20 to 30% too narrow, by our tests."], "caution": "Some of these results are doubtful; see the notes after them.", "structure": {"cell": {"a": 6.212}, "sites": [["Au", "3c", 0, 0.5, 0.5], ["Ta", "1b", 0.5, 0.5, 0.5], ["Te", "4e", 0.2468, 0.2468, 0.2468]], "relaxed_in": "r²SCAN+rVV10", "starting_structure": "a calculated one from the Alexandria database"}, "values": {"gap_slope_with_pressure_meV_per_GPa": null, "gap_slope_with_log_volume_eV": null, "least_direct_gap_slope_with_log_volume_eV": 0.32, "hydrostatic_bulk_modulus_GPa": 32.4}, "ground_state": {"method": "r²SCAN+rVV10", "program": "dft", "energy_above_hull_meV_per_atom": 8, "band_gap_eV": 1.36, "band_gap_with_spin_orbit_eV": 1.27, "magnetic_order": "none"}, "notes_on_the_results": {"notes": ["With 2% less and more volume (steps of 0.02 in ln V), and the shape and atoms relaxed, the pressure changes by +0.67 and −0.62 GPa, which is a bulk modulus of 32.4 GPa.", "The r²SCAN+rVV10 gap changes by −17 meV when squeezed and by +5 meV when stretched. Those make no single slope, as the bottom of the conduction bands moves to another k-point when squeezed. The squeezed side alone gives a dE/d ln V of 0.86 eV and the stretched side 0.23, and neither counts as a result.", "The least direct gap changes by −7 meV when squeezed and by +5 meV when stretched, so its dE/d ln V is 0.32 eV and its dE/dP is −9.7 meV per GPa.", "A slope of under 1 eV in the volume is within the method's error, so even its sign is unsure."]}, "run_times": {"this_property": ["r²SCAN+rVV10 relaxation in a fixed cell, 3 runs (8 atoms, 256 k-points): from 9 s (2 steps) to 17 s (3 steps) on 16 vCPUs (AMD EPYC), summing to 38 s.", "r²SCAN+rVV10 single point with band energies, 3 runs (8 atoms, 54 k-points): from 13 s (bands at 29 k-points) to 14 s (bands at 28 k-points) on 4 vCPUs (AMD EPYC), summing to 40 s.", "Together these used 13 vCPU-minutes."]}}